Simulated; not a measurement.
{"formula": "MnCO3", "space_group": "R-3c", "property": "relaxed structure and ground state", "method": {"name": "r²SCAN+U (U = 1.7 eV on Mn)", "program": "dft", "in_general": "The crystal is relaxed with density functional theory in a plane-wave PAW code, using r²SCAN+U, with spin. That is r²SCAN, a meta-GGA functional, with Dudarev's U of 1.4 eV on Ti, 1 eV on V, 1 eV on Cr, 1.7 eV on Mn, 2.5 eV on Fe, 2.3 eV on Co, 2.4 eV on Ni, 2.7 eV on Mo and 3 eV on W. DFT starts from a learned potential's guess (PET-MAD or PET-OMat) where that lies near the starting structure, and from the starting structure too where the guess goes far. A few collinear magnetic orders are tried wherever a moment survives, and the relaxation keeps the starting symmetry unless such an order, or an order of the orbitals, lowers it. All this is at 0 K, for perfectly ordered crystals, without zero-point energy, spin–orbit coupling or long-range dispersion forces. Each U acts on the metal's d orbitals, made orthogonal to its neighbours' orbitals. Shinagawa et al. fitted the values to oxides' enthalpies and cathodes' voltages (2026, arXiv:2611.35542), and we refitted V's and Fe's to measured enthalpies, since theirs act on other orbitals and are too strong on these. With a U the d electrons can settle in several states. So where a magnetic ion's electrons have a choice of orbitals, or a magnet has little or no gap, the DFT code searches for the lowest state within the cell. Where its orbitals have less symmetry than the crystal, the atoms are free to follow. Bonding puts some charge into orbitals that are formally empty, most often under 0.4 of an electron for each orbital and spin, but up to about 0.75 in those that point at the anions around trivalent or tetravalent Mn or Ni. So a d shell's printed occupations add up to more than its ion's count, by about 0.3 for a divalent ion in an oxide, 1 for a trivalent one, 2 for a tetravalent one, and 2 to 4.5 where it is formally empty.", "caveats": ["The reference energies of O₂, F₂, Cl₂ and each metal with a U, and most values of U, were fitted to measured formation enthalpies, which may have included this crystal's."]}, "structure": {"cell": {"a": 4.788, "c": 15.629}, "sites": [["Mn", "6b", 0, 0, 0], ["C", "6a", 0, 0, 0.25], ["O", "18e", 0.2686, 0, 0.25]], "relaxed_in": "r²SCAN+U (U = 1.7 eV on Mn)", "starting_structure": "a measured one from the Crystallography Open Database", "before_relaxation": {"space_group": "R-3c", "cell": {"a": 4.773, "c": 15.642}, "sites": [["Mn", "6b", 0, 0, 0], ["C", "6a", 0, 0, 0.25], ["O", "18e", 0.2695, 0, 0.25]]}}, "values": {"volume_Å3_per_atom": 10.34, "density_g_per_cm3": 3.69, "formation_energy_eV_per_atom": -1.855, "band_gap_eV": 4.32, "least_direct_gap_eV": 4.55, "magnetic_order": "antiferromagnetic", "net_spin_moment_μB_per_formula_unit": 0.0, "largest_atomic_spin_moment_μB": 4.31}, "measured": ["Measured at an unlisted temperature: a = 4.773 Å and c = 15.642 Å (Maslen et al., Acta Crystallographica B, 1995; COD 2101387). The relaxed volume is 0.6% larger. In the measured cell, the relaxed fractional coordinates put every atom within 0.01 Å of its measured place."], "notes_on_the_results": {"notes": ["Relaxed MnCO₃: space group R-3c, 10 atoms in the primitive cell, 10.34 Å³ per atom, 3.69 g/cm³", "Neighbours: Mn has 6 O at 2.20 Å [MnO₆ octahedron]. C has 3 O at 1.29 Å. O has 1 C at 1.29 Å and 2 Mn at 2.20 Å. The shortest Mn–Mn distance is 3.80 Å.", "Formation energy: −1.855 eV per atom, from Mn's fitted energy, graphite (space group P6_3/mmc) and O₂'s fitted energy.", "Magnetism: antiferromagnetic, with no net moment. Spins are opposed in all of the Mn–Mn pairs at 3.80 Å and in none at 4.79 Å. The spins form alternating (001) layers, 2.6 Å apart. The moments within atomic spheres, whose radii are about 0.4 of each atom's shortest bond and so grow with it, are Mn ±4.31 μB.", "This is the lowest state found from six collinear starts. On the structure relaxed from parallel spins, rougher runs with fewer k-points give the states these energies in meV per Mn, by the share of Mn–Mn pairs that are opposed: this order (all at 3.80 Å and none at 4.79 Å), −11.1; 2/3 at 3.80 Å and 2/3 at 4.79 Å, −7.6; half at 3.80 Å and 2/3 at 4.79 Å, −6.7; 1/3 at 3.80 Å and 2/3 at 4.79 Å, −5.7; parallel, 0. With the full k-points, and relaxed only where that promised a gain, this state lies 11.1 meV per Mn below parallel spins. Relaxing this order promised next to no gain, so its structure is the one to which the parallel start relaxed. The list leaves out further states, from −5.6 up.", "Occupations of the d shells' natural orbitals, out of 1 for each spin, with U = 1.7 eV on Mn: Mn, majority 1.00 × 3, 0.99 × 2 and minority 0.08 × 2, 0.02 × 3.", "Band gap (r²SCAN+U): 4.32 eV, indirect, from the zone-boundary point k = (0.5, 0, 0.5) to the zone-boundary point k = (0, 0, 1.5). The least direct gap is 4.55 eV, at the zone-boundary point k = (0, 0, 1.5). Here k is in the reciprocal axes of the conventional cell."]}, "run_times": {"this_calculation": ["r²SCAN+U single point, 8 runs (spin-polarised): from 13 s (10 atoms, 4×4×4 k-mesh, light settings) to 26 s (20 atoms, 32 k-points, light settings) on 4 vCPUs, summing to 2.5 min.", "r²SCAN+U single point (10 atoms, 432 k-points, spin-polarised): 9 s on 16 vCPUs (AMD EPYC).", "r²SCAN+U relaxation (10 atoms, 108 k-points, spin-polarised, 4 steps): 40 s on 4 vCPUs (AMD EPYC).", "r²SCAN+U single point with band energies, 2 runs (10 atoms, 432 k-points, spin-polarised): 9 s (bands at 39 k-points) and 18 s (bands at 141 k-points) on 16 vCPUs (AMD EPYC).", "Together these used 22 vCPU-minutes."]}}